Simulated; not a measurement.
{"formula": "Lu2WO6", "space_group": "P2_12_12_1", "property": "point defect", "of": {"defect": "Nb on W's site"}, "method": {"name": "HSE06 supercell at one k-point, with the atoms held where r²SCAN left them after a search in PBEsol, and corrected for its size", "program": "VASP 6.6.1, with our DFT code for the band gap and the permittivities, and pydefect 0.10.1 for the correction"}, "notes": ["Charges from +3 to −1 were calculated, in a supercell of 72 atoms whose images lie 10.3 Å apart. There, at one mean-value k-point, away from Γ, VASP relaxed 14 defect structures with PBEsol, and then, with r²SCAN, the best at each charge that the defect held. A relaxation stops, often at its first step in the second functional, once it is predicted to gain under 4 meV more in the first or 8 meV in the second, and that gain is counted. One that runs out of steps may have up to 50 meV left. The size correction (after Kumagai and Oba) uses a static permittivity of 17.1 to 19.3 by axis.", "This Nb has no valence electron left to give once the defect's charge is −1, so at +1 the further holes are on the host's atoms. Only the nearest neighbours are listed, so longer bonds may be left out.", "In such a compound of W, HSE06's gap may be too wide as well as too narrow, and the levels' depths err with it.", "The remaining notes are on the crystal's structure and ground state.", "In a wide-gap oxide of Ti, V, Nb, Ta, Mo or W, the gap in r²SCAN is typically 0 to 15% below the measured edge of absorption, by our tests.", "With spin–orbit coupling a gap in r²SCAN is usually too narrow, so it needn't be nearer the real one than the gap without."], "caution": "Some of these results are doubtful; see the notes after them.", "structure": {"cell": {"a": 5.135, "b": 8.94, "c": 9.753}, "sites": [["Lu", "4a", 0.0147, 0.1038, 0.4674], ["Lu", "4a", 0.04, 0.2194, 0.8736], ["W", "4a", 0.0376, 0.4948, 0.3448], ["O", "4a", 0.09, 0.8421, 0.032], ["O", "4a", 0.1778, 0.6381, 0.8182], ["O", "4a", 0.1776, 0.9543, 0.302], ["O", "4a", 0.1975, 0.6412, 0.2345], ["O", "4a", 0.2345, 0.1155, 0.0699], ["O", "4a", 0.2468, 0.5896, 0.4955]], "relaxed_in": "r²SCAN", "starting_structure": "a calculated one from the Alexandria database"}, "values": {"host_band_gap_eV": 4.97, "stable_charges": null, "transition_levels": [{"charges": "+2/+1", "above_valence_band_eV": null, "below_conduction_band_eV": null}, {"charges": "+1/0", "above_valence_band_eV": null, "below_conduction_band_eV": null}, {"charges": "0/-1", "above_valence_band_eV": 1.17, "below_conduction_band_eV": 3.8}]}, "ground_state": {"method": "r²SCAN", "program": "our DFT code", "energy_above_hull_meV_per_atom": 25, "magnetic_order": "none"}, "notes_on_the_results": {"notes": ["VASP then ran HSE06 on four of the defect's structures and on the perfect cell, with the atoms held. Those are the states that were stable in r²SCAN or might become so, with any other spin that lay lowest in PBEsol but that neither of the two could hold, and the hybrid hasn't tested any other charge. The valence-band top is the perfect cell's highest level, moved by r²SCAN's step from its k-point to the true top, and the gap of 5.0 eV is HSE06's by our DFT code. These values leave out spin–orbit coupling, which narrows the ground state's gap by 0.15 eV.", "The study in r²SCAN has these doubts. The closed shell at a charge of +1 came out unstable beside a stable open one, from whose structure it wasn't started. So a lower form or spin of it may have been missed, and its energy and levels aren't settled. The hybrid ran only on its structures, so a level beside a charge of +1 isn't settled here either.", "As the Fermi level rises through the gap, the defect's charge seems to go from +2 to +1, then 0, then −1. (+2/+1) isn't settled, and came out 0.16 eV above the valence-band top and 4.81 eV below the conduction-band bottom. (+1/0) isn't settled, and came out 0.54 eV above the valence-band top and 4.43 eV below the conduction-band bottom. (0/−1) lies 1.17 eV above the valence-band top and 3.80 eV below the conduction-band bottom.", "Counting from the valence-band top, the study from r²SCAN's energies, in the same gap, has (+2/0) at 0.42 eV; (0/−1) at 1.27 eV. Not all of that study's levels are settled.", "At a charge of −1, it has 6 O at 1.91 to 2.09 Å, where W had 6 O at 1.84 to 2.01 Å. At a charge of 0, with one unpaired electron and 85% of the atoms' spin on two O, it has 6 O at 1.91 to 2.09 Å, where W had 6 O at 1.84 to 2.01 Å. At a charge of +1, it has 6 O at 1.88 to 2.08 Å, where W had 6 O at 1.84 to 2.01 Å, and lies 0.4 Å off the site, and one O atom has moved 0.8 Å off its site, and two O have formed a bond of 1.54 Å. At a charge of +2, with one unpaired electron and 68% of the atoms' spin on two O, it has 6 O at 1.86 to 2.14 Å, where W had 6 O at 1.84 to 2.01 Å, and lies 0.4 Å off the site, and one O atom has moved 1.0 Å off its site, and two O have formed a bond of 1.46 Å.", "At a charge of +2, HSE06 leaves a force of 2.5 eV/Å, net of any in the perfect cell, on an atom, so that state might gain up to some tenths of an eV by relaxing.", "Where Nb has a partly filled d or f shell, its levels are less sure, since its structures and spins come from semilocal functionals, and a hybrid too can misplace such a shell. That near the valence-band top, and at so high a charge, (+2/+1) may not lie in the gap at all, given the error of the correction for the cell's size.", "The remaining notes are on the crystal's structure and ground state.", "The crystal lies 25 meV per atom above another structure of this formula, a measured one (COD 7712111) in space group P2/c.", "The ground state's band edges weren't searched for again with spin–orbit coupling, so its gap with that may be too wide."], "on_the_method": {"known_error": "Only two deep acceptors' levels were checked, which were 0.06 and 0.13 eV deeper than measured."}}, "run_times": {"this_property": ["Our DFT code, r²SCAN single point (36 atoms, 24 k-points): 34 s on 4 vCPUs (AMD EPYC).", "Our DFT code, HSE06 single point with band energies (36 atoms, 18 k-points, bands at 3 k-points): 5.7 min on 16 vCPUs (AMD EPYC).", "Our DFT code, r²SCAN single point with band energies (36 atoms, 54 k-points, bands at 4 k-points): 16 s on 16 vCPUs (AMD EPYC).", "Our DFT code, r²SCAN DFPT Γ-point phonons, permittivity and Born charges with their ground state (36 atoms, 24 k-points, further k-points of its own for the field's response): 3.0 min on 16 vCPUs (AMD EPYC).", "pydefect, finite-size charge corrections, 18 runs: 2 to 3 s each on 4 vCPUs (AMD EPYC), summing to 39 s.", "Its runs, timed or not, include those on the perfect crystal, and the semilocal search for the defect's structures."]}}